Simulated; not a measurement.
{"formula": "Mg2Ag5In", "space_group": "Pbam", "property": "plasma frequency and Fermi velocity", "method": {"name": "r²SCAN", "program": "The DFT code and BoltzTraP2 26.3.1", "known_error": "In our tests on 28 metals, its plasma frequencies missed the measured ones by 13% in the median and were mostly too high, most of all in the magnets Fe and FeSn, at 1.7 and 2.6 times the measured."}, "notes": ["BoltzTraP2 interpolated the bands from 2142 irreducible k-points. The sums over the Fermi surface are at 300 K, without spin–orbit coupling. The plasma frequency is Drude's, unscreened. All electrons are taken to have one mean free path λ, which isn't calculated. Correlations that make electrons heavier are left out."], "structure": {"cell": {"a": 5.799, "b": 11.596, "c": 4.322}, "sites": [["Mg", "4g", 0.2132, 0.1316, 0], ["Ag", "2b", 0, 0, 0.5], ["Ag", "4g", 0.2257, 0.3768, 0], ["Ag", "4h", 0.0388, 0.7501, 0.5], ["In", "2d", 0, 0.5, 0.5]], "relaxed_in": "r²SCAN", "starting_structure": "a calculated one from the Alexandria database"}, "values": {"plasma_frequency_eV": 7.23, "rms_fermi_velocity_1e5_m_per_s": 11.9, "resistivity_times_mean_free_path_1e-16_ohm_m2": 11.6, "lowest_plasma_frequency_eV": 7.11, "highest_plasma_frequency_eV": 7.45, "resistivity_times_mean_free_path_along_best_axis_1e-16_ohm_m2": 10.9, "resistivity_times_mean_free_path_along_worst_axis_1e-16_ohm_m2": 12.1}, "ground_state": {"method": "r²SCAN", "program": "dft", "energy_above_hull_meV_per_atom": 12, "magnetic_order": "none"}, "notes_on_the_results": {"notes": ["The plasma frequency is 7.45 eV along c, 7.13 along a and 7.11 along b, with a root mean square of 7.23. On their own k-mesh, these sums have 0.26 states per eV and atom at the Fermi level.", "The resistivity times λ is 10.9 × 10⁻¹⁶ Ω m² along c, 11.9 along a and 12.1 along b, with a harmonic mean of 11.6."]}, "run_times": {"this_property": ["r²SCAN single point with band energies, 12 runs (16 atoms, 168 k-points): from 11 s (bands at 54 k-points) to 57 s (bands at 714 k-points) on 16 vCPUs, summing to 7.1 min.", "BoltzTraP2, band interpolation and Boltzmann transport, 5 runs (16 atoms, 8 bands): from 13 s (333 irreducible k-points) to 47 s (2,142 irreducible k-points) on 4 vCPUs (AMD EPYC), summing to 1.9 min.", "Together these used 2.0 vCPU-hours."]}}